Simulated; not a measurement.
{"formula": "Sr3LaMn2W2O12", "space_group": "P1", "property": "altermagnetism and spin splitting", "method": {"name": "r²SCAN+U (U = 1.7 eV on Mn and 3 eV on W)", "program": "dft", "known_error": "Its classing of a given order agreed with a second analysis for all 137 antiferromagnets in our tests, so it is as sure as the calculated order and structure."}, "notes": ["The values leave out spin–orbit coupling.", "The remaining notes are on the crystal's structure and ground state.", "The gap in r²SCAN+U may be too narrow, but a U on Mo or W can also open a gap in a crystal that is really a metal.", "The magnetic orders were compared without spin–orbit coupling, which is strong on W, and can change which is lowest.", "r²SCAN+U can choose the wrong magnetic order, or give one to a crystal that really has none."], "caution": "The crystal's structure or ground state is in some doubt; see the notes after the results.", "values": {"is_altermagnet": false, "largest_spin_moment_within_a_sphere_μB": 4.16}, "structure": {"cell": {"a": 5.673, "b": 5.705, "c": 8.063, "alpha": 90.16, "beta": 89.86, "gamma": 90.68}, "sites": [["Sr", "1a", 0, 0, 0], ["Sr", "1a", 0.0194, 0.0764, 0.4974], ["Sr", "1a", 0.5084, 0.5668, 0.4946], ["La", "1a", 0.5083, 0.5009, 0.006], ["Mn", "1a", 0.0082, 0.5382, 0.7461], ["Mn", "1a", 0.5085, 0.0341, 0.2504], ["W", "1a", 0.0109, 0.5376, 0.2497], ["W", "1a", 0.5071, 0.0374, 0.7474], ["O", "1a", 0.0924, 0.5533, 0.0033], ["O", "1a", 0.2006, 0.8121, 0.2829], ["O", "1a", 0.2348, 0.8446, 0.7152], ["O", "1a", 0.2915, 0.3341, 0.2784], ["O", "1a", 0.3196, 0.3123, 0.7162], ["O", "1a", 0.4392, 0.0584, 0.9839], ["O", "1a", 0.5809, 0.0219, 0.5167], ["O", "1a", 0.6951, 0.7625, 0.7918], ["O", "1a", 0.7208, 0.7372, 0.2055], ["O", "1a", 0.7765, 0.2385, 0.7888], ["O", "1a", 0.8055, 0.2738, 0.204], ["O", "1a", 0.9426, 0.5202, 0.4909]], "relaxed_in": "r²SCAN+U (U = 1.7 eV on Mn and 3 eV on W)", "starting_structure": "a calculated one from the Materials Project"}, "ground_state": {"method": "r²SCAN+U", "program": "dft", "energy_above_hull_meV_per_atom": 12, "magnetic_order": "antiferromagnetic"}, "notes_on_the_results": {"notes": ["In the calculated order, spins are parallel out to 3.98 Å, and opposed in all of the Mn1–W1 pairs at 4.00 Å and in none of the Mn2–W1 pairs at 4.02 Å. An element's sites are numbered as they come in the structure. The real crystal's pattern can be another.", "It isn't an altermagnet, since a translation takes one spin's atoms to the other's, which makes the two spins' bands the same at every k-point. None of the orders that were searched is one.", "The remaining notes are on the crystal's structure and ground state.", "The lowest calculated mixture of competing phases rests on the fitted energy of W, with which that metal's compounds are usually off by 0.1 eV for each of its atoms, and seldom by over 0.3. Alloys and other metal-rich compounds of W are left out in r²SCAN+U, and one of them might lower the mixture."]}}